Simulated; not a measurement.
{"formula": "TiNbO4(OH)", "space_group": "Pnma", "property": "spin–orbit splittings at the band edges", "method": {"name": "r²SCAN with spin–orbit coupling", "program": "dft", "known_error": "In our tests on 11 semiconductors with no atom heavier than tellurium, r²SCAN's split-off energies were typically 5% under the measured ones (in Carrier and Wei, arXiv:cond-mat/0403409), while its gaps are usually too narrow, and its spin splittings have had only one test against measurement (Sakano et al., arXiv:1205.3005)."}, "notes": ["The bands, and so the gap, were made self-consistent with spin–orbit coupling, with no atom moved.", "The crystal has an inversion, which with time reversal keeps every level twofold, so no band's spins are split.", "Coordinates of k are in the reciprocal axes of the conventional cell.", "The remaining notes are on the crystal's structure and ground state.", "In a wide-gap oxide of Ti, V, Nb, Ta, Mo or W, the gap in r²SCAN+rVV10 is typically 0 to 15% below the measured edge of absorption, by our tests."], "values": {"r²SCAN_gap_without_the_coupling_eV": 3.47, "r²SCAN_gap_with_the_coupling_eV": 3.47, "valence_top_at": "near k = (0.31, 0.42, 0)", "conduction_bottom_at": "Γ", "valence_spin_splitting_meV": 0, "valence_spin_splitting_coefficient_α_eV_Å": 0, "conduction_spin_splitting_meV": 0, "conduction_spin_splitting_coefficient_α_eV_Å": 0}, "structure": {"cell": {"a": 6.524, "b": 3.763, "c": 16.637}, "sites": [["Ti", "4c", 0.1802, 0.25, 0.0352], ["Nb", "4c", 0.206, 0.25, 0.3781], ["O", "4c", 0.0251, 0.25, 0.1335], ["O", "4c", 0.166, 0.25, 0.2752], ["O", "4c", 0.2681, 0.25, 0.9147], ["O", "4c", 0.3599, 0.25, 0.508], ["O", "4c", 0.425, 0.25, 0.0794], ["H", "4c", 0.0891, 0.25, 0.189]], "relaxed_in": "r²SCAN+rVV10", "starting_structure": "a calculated one from the Materials Project"}, "ground_state": {"method": "r²SCAN+rVV10", "program": "dft", "energy_above_hull_meV_per_atom": 47, "magnetic_order": "none"}, "notes_on_the_results": {"notes": ["Without the coupling, neither edge is a threefold level that lies clear of the other bands, so no split-off energy is given."]}, "run_times": {"this_property": ["r²SCAN single point, 2 runs (32 atoms): 29 s (24 k-points) and 41 s (100 k-points) on 4 vCPUs (Intel Xeon).", "r²SCAN single point with band energies, 3 runs (32 atoms, 24 k-points): from 12 s (bands at 14 k-points) to 48 s (bands at 10 k-points) on 4 vCPUs, summing to 91 s.", "r²SCAN+SOC single point with band energies (32 atoms, 24 k-points, with a search for the band edges over many further k-points): 27 s on 16 vCPUs (Intel Xeon).", "Together these used 18 vCPU-minutes."]}}